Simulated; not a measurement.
{"formula": "C6H12N2O4", "space_group": "P2_1", "property": "Bader charges", "method": {"name": "r²SCAN+rVV10, with Bader's analysis of the density", "program": "our DFT code", "known_error": "In our tests on over 100 crystals, our DFT code's and VASP's mean charges of an element differed by 0.01 e in the median, and by about 0.3 e at most, in perchlorates, where our DFT code's match a calculation with all the electrons."}, "notes": ["Sites are numbered by element in the order of the structure's list, and are given only where an element's atoms differ by 0.05 e or more.", "A Bader charge is not an oxidation state: in a salt it's usually smaller, and in an alloy it also counts how the atoms share the space.", "Our own script averages the atoms' charges, and gives any maximum of the density on a bond between two like atoms of a non-metal or metalloid to those atoms.", "The remaining notes are on the crystal's structure and ground state.", "In a crystal of molecules, the gap in r²SCAN+rVV10 was typically 35 to 45% narrower than by G₀W₀ in our tests."], "values": {"mean_charges_e": {"C": 0.76, "H": 0.25, "O": -1.26, "N": -1.26}, "charges_of_unlike_sites_e": {"C1": -0.01, "C2": 0.39, "C3": 0.55, "C4": 0.31, "C5": 1.74, "C6": 1.56, "H1": 0.03, "H2": 0.49, "H3": 0.05, "H4": 0.02, "H5": 0.08, "H6": 0.06, "H7": 0.51, "H8": 0.64, "H9": 0.06, "H10": 0.53, "H11": 0.52, "H12": 0.04, "O1": -1.21, "O2": -1.26, "O3": -1.27, "O4": -1.29, "N1": -1.31, "N2": -1.21}, "mean_basin_volumes_Å3": {"C": 6.6, "H": 4.7, "O": 17.3, "N": 12.7}}, "structure": {"cell": {"a": 4.778, "b": 14.662, "c": 5.911, "beta": 109.58}, "sites": [["C", "2a", 0.0273, 0, 0.2297], ["C", "2a", 0.2604, 0.467, 0.9559], ["C", "2a", 0.3069, 0.2882, 0.5539], ["C", "2a", 0.3383, 0.2516, 0.3206], ["C", "2a", 0.3944, 0.5417, 0.1436], ["C", "2a", 0.4257, 0.3272, 0.1809], ["H", "2a", 0.014, 0.5562, 0.6651], ["H", "2a", 0.0052, 0.3756, 0.0886], ["H", "2a", 0.1327, 0.9457, 0.3553], ["H", "2a", 0.1826, 0.0233, 0.1419], ["H", "2a", 0.1244, 0.223, 0.2111], ["H", "2a", 0.1845, 0.3523, 0.5146], ["H", "2a", 0.2248, 0.7046, 0.5362], ["H", "2a", 0.2895, 0.1808, 0.7521], ["H", "2a", 0.4227, 0.4518, 0.8675], ["H", "2a", 0.4333, 0.6492, 0.7878], ["H", "2a", 0.4691, 0.6257, 0.5188], ["H", "2a", 0.4713, 0.8015, 0.3157], ["O", "2a", 0.1486, 0.2265, 0.6487], ["O", "2a", 0.3161, 0.8338, 0.819], ["O", "2a", 0.4049, 0.5299, 0.3543], ["O", "2a", 0.4832, 0.613, 0.0646], ["N", "2a", 0.2064, 0.3842, 0.0672], ["N", "2a", 0.4354, 0.6789, 0.627]], "relaxed_in": "r²SCAN+rVV10", "starting_structure": "a measured one from the Crystallography Open Database"}, "ground_state": {"method": "r²SCAN+rVV10", "program": "our DFT code", "energy_above_hull_meV_per_atom": 123, "magnetic_order": "none"}, "notes_on_the_results": {"notes": ["The basins leave out 2% of the cell, where the density is under 0.001 electrons per bohr³."]}, "run_times": {"this_property": ["Our DFT code, r²SCAN+rVV10 single point with Bader charges (48 atoms, 112 k-points): 57 s on 16 vCPUs (Intel Xeon)."]}}